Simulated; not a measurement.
{"formula": "Cs2CaTe2", "space_group": "Ibam", "property": "relaxed structure and formation energy", "method": {"name": "r²SCAN+rVV10", "program": "dft"}, "notes": ["A learned potential took the relaxation's first steps, and DFT finished it. No distortion of lower symmetry was looked for, except any that an order of spins or orbitals brings, so the crystal may be unstable against one.", "The values with spin–orbit coupling rest on a further run, with no atom moved. All the others leave it out.", "The hull is built from a list of measured and predicted phases of these elements, in the same method. Most of those were relaxed by a learned potential and then loosely by DFT, which in a few left the potential's cell as it was.", "The formation energy is relative to bcc Cs, fcc Ca and trigonal Te.", "Our list of phases has no other structure of this formula, so none was compared.", "The gap in r²SCAN+rVV10 is typically 20 to 30% too narrow, by our tests."], "structure": {"cell": {"a": 8.305, "b": 15.386, "c": 7.681}, "sites": [["Cs", "8j", 0.1577, 0.3524, 0], ["Ca", "4a", 0, 0, 0.25], ["Te", "8j", 0.2034, 0.1066, 0]], "relaxed_in": "r²SCAN+rVV10", "before_relaxation": {"source": "a calculated one from the Alexandria database", "space_group": "Ibam", "cell": {"a": 8.542, "b": 15.455, "c": 7.797}, "sites": [["Cs", "8j", 0.1536, 0.3528, 0], ["Ca", "4a", 0, 0, 0.25], ["Te", "8j", 0.2031, 0.1046, 0]]}}, "values": {"formation_energy_eV_per_atom": -1.485, "energy_above_hull_meV_per_atom": 46, "cohesive_energy_eV_per_atom": 3.24, "band_gap_eV": 2.73, "gap_is_direct": false, "least_direct_gap_eV": 2.93, "density_g_per_cm3": 3.8, "volume_Å3_per_atom": 49.08, "magnetic_order": "none", "formation_energy_with_spin_orbit_eV_per_atom": -1.479, "band_gap_with_spin_orbit_eV": 2.66, "least_direct_gap_with_spin_orbit_eV": 2.86, "dimensions_of_bonding": 3, "is_polar": false, "nearest_neighbours_Å": {"Ca–Te": 3.04, "Cs–Te": 3.8}, "neighbours": {"Cs": "5 Te at 3.80 to 4.08 Å [CsTe₅ square pyramid; 1 more Te at 4.58 Å]", "Ca": "4 Te at 3.04 Å [CaTe₄ tetrahedron, angles 102 to 115°]", "Te": "2 Ca at 3.04 Å (78° apart) and 5 Cs at 3.80 to 4.08 Å"}, "shortest_distances_of_other_pairs_Å": {"Ca–Ca": 3.84}, "lowest_mixture_of_other_formulas": [{"formula": "Cs6CaTe4", "space_group": "P6_3mc", "share_of_atoms": 0.733, "formation_energy_eV_per_atom": -1.387, "structure_is_from": "Alexandria"}, {"formula": "CaTe", "space_group": "Fm-3m", "share_of_atoms": 0.267, "formation_energy_eV_per_atom": -1.927, "structure_is_from": "the Materials Project"}], "energy_above_that_mixture_meV_per_atom": 46}, "notes_on_the_results": {"notes": ["Through its 4 Te, Ca shares edges with 2 Ca. That count leaves out Cs.", "The relaxed crystal is itself among the listed phases, one from Alexandria.", "No moments survive from a start with parallel spins.", "The band gap is indirect, from the zone-boundary point k = (0, 1, 0) to Γ. The least direct gap lies at the zone-boundary point k = (0, 1, 0). Here k is in the reciprocal axes of the conventional cell."], "on_the_method": {"known_error": "On compounds with a large volume per atom in our tests, it missed measured formation enthalpies by 0.06 eV per atom and volumes by 1.7% on average. Its competing phases and elements may have used any of our builds. Put on one zero, their energies agreed within 0.13 meV per atom in nine of ten, but about one magnetic run in fifty ended in another state."}}, "run_times": {"relaxation_and_ground_state": ["The learned potential PET-MAD, first guess at the structure, which DFT may not use (10 atoms): 16 s on 4 vCPUs (Intel Xeon).", "r²SCAN+rVV10 single point, 2 runs (10 atoms): 7 s (16 k-points) and 19 s (3×3×3 k-mesh, spin-polarised) on 4 vCPUs (Intel Xeon).", "r²SCAN+rVV10 relaxation, 2 runs (10 atoms): 7 s (75 k-points, 2 steps) and 14 s (3×3×3 k-mesh, 6 steps) on 16 vCPUs (Intel Xeon).", "r²SCAN+rVV10 single point with band energies (10 atoms, 3×3×3 k-mesh, bands at 58 k-points): 10 s on 16 vCPUs (Intel Xeon).", "r²SCAN+rVV10 single point with band energies (10 atoms, 3×3×3 k-mesh, bands at 23 k-points): 24 s on 4 vCPUs (Intel Xeon).", "r²SCAN+rVV10+SOC single point with band energies (10 atoms, 16 k-points, bands at 8 k-points): 18 s on 16 vCPUs (Intel Xeon).", "Together these used 17 vCPU-minutes."]}}